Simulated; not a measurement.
{"formula": "MgFeTiO4", "space_group": "P4_1", "property": "orbital make-up of the electronic states", "method": {"name": "r²SCAN+U (U = 2.5 eV on Fe and 1.4 eV on Ti), with Löwdin's projections of the states", "program": "our DFT code", "known_error": "In our tests on eleven compounds of Cr to Ni, VASP's U, which acts on other orbitals than our DFT code's, gave the d states 1 to 9 points more of the valence edge, in one made the lowest empty state another band's, and moved the d states' centre up by up to 0.4 eV and the anion's p down by up to 0.6 in the five where those were compared, while another choice of orbitals often changes a share by 10 to 60% of itself."}, "notes": ["Our DFT code projects the states on free atoms' orbitals, made orthogonal by Löwdin's method, and our own script averages over energy, so counts and shares are approximate.", "A shell's centre is the mean energy of the middle 80% of its filled states, over all its element's atoms, and its marks are the means around their 10% and 90% points. Its count includes its share of the bonds, so a formally empty shell has one too.", "What a shell has below the lowest energy that is counted, as in the 2s bands of N, O and F, is left out, so its count can be short.", "Energies are from the valence-band top, and states are counted down to −12 eV. A shell may have gaps between its marks, so its centre is a mean and needn't be a level. Weight in a distant band can pull a mark far out, and the centre too.", "The U lowers the filled states of the shell that it acts on and raises the empty ones, so these figures depend on its size.", "The shares of the highest filled and the lowest empty state are means over any states that are degenerate with them. Those within 0.3 eV can differ, since a flatter band nearby can outweigh that state.", "The rest of the states lies in shells that aren't named, such as most elements' outer s, or in no orbital, as between the atoms. Most metals' empty p shells aren't projected on, so their neighbours' counts and shares take in part of that weight.", "The remaining notes are on the crystal's structure and ground state.", "In our tests on oxides, the gap in r²SCAN with a U missed measured ones by 0.5 eV on average, and was about as often too wide as too narrow.", "r²SCAN+U can choose the wrong magnetic order, or give one to a crystal that really has none.", "With a U, an order of the d orbitals can distort a crystal far more than it really does."], "caution": "The crystal's structure or ground state is in some doubt; see the notes after the results.", "structure": {"cell": {"a": 5.973, "c": 8.502}, "sites": [["Mg", "4a", 0.0002, 0.2517, 0], ["Fe", "4a", 0.2534, 0.5004, 0.7482], ["Ti", "4a", 0.2429, 0.7524, 0.1243], ["O", "4a", 0.0004, 0.2419, 0.2458], ["O", "4a", 0.009, 0.2505, 0.7529], ["O", "4a", 0.2404, 0.4952, 0.4958], ["O", "4a", 0.2507, 0.4955, 0.0035]], "relaxed_in": "r²SCAN+U (U = 2.5 eV on Fe and 1.4 eV on Ti)", "starting_structure": "a calculated one from the Open Quantum Materials Database"}, "values": {"filled_shells": {"Fe 3d": {"electrons_per_atom": 6.2, "centre_eV": -3.48, "lower_mark_eV": -6.1, "upper_mark_eV": -0.4}, "Ti 3d": {"electrons_per_atom": 2.0, "centre_eV": -4.54, "lower_mark_eV": -6.0, "upper_mark_eV": -2.3}, "O 2p": {"electrons_per_atom": 5.1, "centre_eV": -4.1, "lower_mark_eV": -6.0, "upper_mark_eV": -2.4}}, "shares_within_0.3_eV_of_the_valence_band_top_percent": {"Fe 3d": 89, "O 2p": 7, "Ti 3d": 3, "the rest": 1}, "shares_within_0.3_eV_of_the_conduction_band_bottom_percent": {"Ti 3d": 57, "Fe 3d": 33, "O 2p": 7, "the rest": 3}, "shares_of_the_highest_filled_state_percent": {"Fe 3d": 91, "O 2p": 6, "Ti 3d": 2, "the rest": 1}, "shares_of_the_lowest_empty_state_percent": {"Ti 3d": 56, "Fe 3d": 36, "O 2p": 5, "the rest": 3}, "other_spins_edge_below_the_valence_band_top_eV": 0.79, "other_spins_edge_above_the_conduction_band_bottom_eV": 0.4, "top_and_bottom_have_opposite_spins": false}, "ground_state": {"method": "r²SCAN+U", "program": "our DFT code", "energy_above_hull_meV_per_atom": 14, "magnetic_order": "ferromagnetic", "kind_of_order_is_decided_in_this_method": false}, "notes_on_the_results": {"notes": ["The remaining notes are on the crystal's structure and ground state.", "The crystal's structure is within 0.1 Å of space group P4_122.", "The crystal's relaxation began in space group P4_122 with 28 atoms in the primitive cell, and didn't keep that symmetry.", "The lowest calculated mixture of competing phases rests on the fitted energy of Fe, with which that metal's compounds are usually off by 0.1 eV for each of its atoms, and seldom by over 0.3. Alloys and other metal-rich compounds of Fe are left out in r²SCAN+U, and one of them might lower the mixture.", "The magnetic order is undecided, since the lowest states are too close to rank with confidence.", "The gap depends on the order: in r²SCAN+U and on the same k-points, another state, with opposed spins and no net moment, has a gap that is 0.21 eV wider.", "The electrons with a U may settle in several states, and this is the lowest that a search found in this cell."]}, "run_times": {"this_property": ["Our DFT code, r²SCAN+U single point with density of states (28 atoms, 75 k-points, 700-point k-mesh for the density of states, spin-polarised): 3.5 min on 16 vCPUs (Intel Xeon)."]}}